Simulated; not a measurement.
{"formula": "LaCuSe2", "space_group": "P2_1/c", "property": "large polarons", "method": {"name": "r²SCAN, by Fröhlich's model and Feynman's solution of it, from the band masses, the Born charges and the vibrations at Γ", "program": "dft", "known_error": "In our tests on six simple semiconductors and halides, the electrons' coupling lay within 20% of the value that follows from measurements in five (listed by Devreese, arXiv:cond-mat/0004497) and was half of it in CuCl (whose measured phonon we took from memory), and holes, edges of d or f bands and compounds of Pb, Bi or Po weren't tested."}, "notes": ["Spin–orbit coupling is left out. Where an edge is made of the levels of Se, other than s levels, it can change that carrier's mass severalfold, and the other values change with the mass.", "Masses are in electron masses, at the polar phonons' energy from each band edge, and α is the Fröhlich coupling. The model leaves out short-range forces, which can trap a carrier whatever its α.", "The remaining notes are on the crystal's structure and ground state.", "r²SCAN puts Cu's and Ag's filled d levels too high, so such a compound's gap is typically 0.6 to 1.1 eV too narrow, and can close."], "caution": "Some of these results are doubtful; see the notes after them.", "values": {"electron_frohlich_coupling": 0.923, "electron_polaron_binding_meV": 21, "electron_polaron_mass_m_e": 0.49, "hole_frohlich_coupling": 0.992, "hole_polaron_binding_meV": 23, "hole_polaron_mass_m_e": 0.52, "mean_longitudinal_polar_phonon_meV": 22}, "structure": {"cell": {"a": 6.853, "b": 7.596, "c": 7.24, "beta": 97.26}, "sites": [["La", "4e", 0.191, 0.0503, 0.2999], ["Cu", "4e", 0.4314, 0.6571, 0.452], ["Se", "4e", 0.0901, 0.7249, 0.4985], ["Se", "4e", 0.4088, 0.1144, 0.7229]], "relaxed_in": "r²SCAN", "starting_structure": "a measured one from the Crystallography Open Database"}, "ground_state": {"method": "r²SCAN", "program": "dft", "energy_above_hull_meV_per_atom": 0, "magnetic_order": "none"}, "notes_on_the_results": {"notes": ["ε∞ is 9.28 and ε₀ is 19.1, and 1/ε∞ − 1/ε₀, as a mean over directions, is 0.0554. The longitudinal polar modes that screen most lie between 13 and 26 meV.", "Electrons, at Γ: the conductivity mass is 0.41, and α uses ⟨√m⟩² = 0.45. Summed over the polar modes, α is 0.92, and with a mean phonon of 22 meV the length √(ħ/2mω) is 19.4 Å. The polaron is bound by 20.9 meV, and its mass is 0.49. With the band's anisotropy, the coupling is taken to add to the polaron's mass as α = 1.05 would in a round band. By direction and band, the masses run from about 0.27 to 1.3 or more, so one mass stands for them only roughly.", "Holes, at Γ: the conductivity mass is 0.41, and α uses ⟨√m⟩² = 0.53. Summed over the polar modes, α is 0.99, and with a mean phonon of 23 meV the length √(ħ/2mω) is 17.9 Å. The polaron is bound by 22.7 meV, and its mass is 0.52. With the band's anisotropy, the coupling is taken to add to the polaron's mass as α = 1.36 would in a round band. By direction and band, the masses run from about 0.17 to 1.5 or more, so one mass stands for them only roughly.", "With so narrow a calculated gap, ε∞ and a light band's mass can be far off, and the polarons' values with them."]}, "run_times": {"this_property": ["r²SCAN DFPT Γ-point phonons, permittivity and Born charges with their ground state (16 atoms, 60 k-points, further k-points of its own for the field's response): 4.2 min on 16 vCPUs (AMD EPYC).", "r²SCAN single point with band energies (16 atoms, 36 k-points, bands at 105 k-points): 25 s on 16 vCPUs (AMD EPYC).", "Together these used 75 vCPU-minutes."]}}